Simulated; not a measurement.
{"series": "Ions by the loss of Cl from M(CH2tBu)Cl2, in the gas", "what_changes": "the central atom, M", "about": "These values are gathered from the members' own records, and the series may have further members that aren't given here. A pair of members is compared in the methods that have both. The methods disagree on it if two put it in opposite orders, each by more than any stated margin, and it's otherwise too close to tell if one is within that margin. Signs are counted likewise. A percentage is null where the mean size is within the margin. Agreement between methods doesn't show that they're right.", "quantities": [{"quantity": "the threshold at 0 K of dissociative attachment, with the electron on what is lost, in eV", "methods_and_checks": ["A threshold is the least energy that an electron has to bring for the parts at rest, with no barrier or resonance calculated, and a negative one means that the step gives out energy. Single points in PySCF, in a triple-zeta basis with diffuse functions (quadruple zeta for CCSD(T)), on ωB97X-D3(BJ) structures, with a shared spin–orbit shift and, unless the value is vertical, zero-point energy. A member may never have been made. Each ion has the lowest form that any start reached. Other isomers weren't searched for, and may lie lower. Thresholds of attachment aren't checked against measurements."], "members": [{"member": "e⁻ + B(CH2tBu)Cl2 → B(CH2tBu)Cl + Cl⁻", "ωB97M-V": 1.63, "PBE0-D3(BJ)": 1.53, "r²SCAN-D4": 1.42, "B2GP-PLYP-D3(BJ)": 1.56, "CCSD(T)": 1.59}, {"member": "e⁻ + Al(CH2tBu)Cl2 → Al(CH2tBu)Cl + Cl⁻", "ωB97M-V": 1.59, "PBE0-D3(BJ)": 1.43, "r²SCAN-D4": 1.43, "B2GP-PLYP-D3(BJ)": 1.51, "CCSD(T)": 1.57}, {"member": "e⁻ + Ga(CH2tBu)Cl2 → Ga(CH2tBu)Cl + Cl⁻", "ωB97M-V": 0.78, "PBE0-D3(BJ)": 0.78, "r²SCAN-D4": 0.74, "B2GP-PLYP-D3(BJ)": 0.83}, {"member": "e⁻ + In(CH2tBu)Cl2 → In(CH2tBu)Cl + Cl⁻", "ωB97M-V": 0.41, "PBE0-D3(BJ)": 0.37, "r²SCAN-D4": 0.31, "B2GP-PLYP-D3(BJ)": 0.38}], "agreement": {"margin": 0.05, "all methods": {"on_each_member's_sign": {"agree": 4, "disagree": 0}, "on_each_pair's_order": {"agree": 5, "disagree": 0, "too_close_to_tell": 1}}, "PBE0-D3(BJ) against ωB97M-V": {"on_each_member's_sign": {"agree": 4, "disagree": 0}, "on_each_pair's_order": {"agree": 5, "disagree": 0, "too_close_to_tell": 1}, "mean_difference": -0.075, "mean_absolute_difference_as_percent_of_the_mean_size": 6.8, "mean_absolute_difference_in_changes_between_members_as_percent_of_their_mean_size": 12.1}, "r²SCAN-D4 against ωB97M-V": {"on_each_member's_sign": {"agree": 4, "disagree": 0}, "on_each_pair's_order": {"agree": 5, "disagree": 0, "too_close_to_tell": 1}, "mean_difference": -0.128, "mean_absolute_difference_as_percent_of_the_mean_size": 11.6, "mean_absolute_difference_in_changes_between_members_as_percent_of_their_mean_size": 12.8}, "B2GP-PLYP-D3(BJ) against ωB97M-V": {"on_each_member's_sign": {"agree": 4, "disagree": 0}, "on_each_pair's_order": {"agree": 5, "disagree": 0, "too_close_to_tell": 1}, "mean_difference": -0.0325, "mean_absolute_difference_as_percent_of_the_mean_size": 5.2, "mean_absolute_difference_in_changes_between_members_as_percent_of_their_mean_size": 9.6}, "CCSD(T) against ωB97M-V": {"on_each_member's_sign": {"agree": 2, "disagree": 0}, "on_each_pair's_order": {"agree": 0, "disagree": 0, "too_close_to_tell": 1}, "mean_difference": -0.03, "mean_absolute_difference_as_percent_of_the_mean_size": 1.9, "mean_absolute_difference_in_changes_between_members_as_percent_of_their_mean_size": null}}}, {"quantity": "the threshold at 0 K of dissociative ionisation, in eV", "methods_and_checks": ["A threshold is the least energy that an electron has to bring for the parts at rest, with no barrier or resonance calculated, and a negative one means that the step gives out energy. Single points in PySCF, in a triple-zeta basis with diffuse functions (quadruple zeta for CCSD(T)), on ωB97X-D3(BJ) structures, with a shared spin–orbit shift and, unless the value is vertical, zero-point energy. A member may never have been made. Each ion has the lowest form that any start reached. Other isomers weren't searched for, and may lie lower. The check that follows covers only the members that are marked as within it. On 16 measured thresholds of dissociative ionisation (of halomethanes, three hydrides and three carbonyls), ωB97M-V is off by a mean of 0.25 eV (2.1%), which passes the limit of 3% that was set beforehand, as do its trends."], "members": [{"member": "e⁻ + Al(CH2tBu)Cl2 → Al(CH2tBu)Cl⁺ + Cl + 2 e⁻", "ωB97M-V": 11.44, "PBE0-D3(BJ)": 11.36, "r²SCAN-D4": 11.44, "B2GP-PLYP-D3(BJ)": 11.43, "CCSD(T)": 11.51}, {"member": "e⁻ + Ga(CH2tBu)Cl2 → Ga(CH2tBu)Cl⁺ + Cl + 2 e⁻", "ωB97M-V": 10.92, "PBE0-D3(BJ)": 10.86, "r²SCAN-D4": 10.94, "B2GP-PLYP-D3(BJ)": 10.87}, {"member": "e⁻ + In(CH2tBu)Cl2 → In(CH2tBu)Cl⁺ + Cl + 2 e⁻", "ωB97M-V": 10.52, "PBE0-D3(BJ)": 10.41, "r²SCAN-D4": 10.48, "B2GP-PLYP-D3(BJ)": 10.41}], "agreement": {"margin": 0.05, "all methods": {"on_each_member's_sign": {"agree": 3, "disagree": 0}, "on_each_pair's_order": {"agree": 3, "disagree": 0}}, "PBE0-D3(BJ) against ωB97M-V": {"on_each_member's_sign": {"agree": 3, "disagree": 0}, "on_each_pair's_order": {"agree": 3, "disagree": 0}, "mean_difference": -0.0833, "mean_absolute_difference_as_percent_of_the_mean_size": 0.8, "mean_absolute_difference_in_changes_between_members_as_percent_of_their_mean_size": 5.4}, "r²SCAN-D4 against ωB97M-V": {"on_each_member's_sign": {"agree": 3, "disagree": 0}, "on_each_pair's_order": {"agree": 3, "disagree": 0}, "mean_difference": -0.00667, "mean_absolute_difference_as_percent_of_the_mean_size": 0.2, "mean_absolute_difference_in_changes_between_members_as_percent_of_their_mean_size": 6.5}, "B2GP-PLYP-D3(BJ) against ωB97M-V": {"on_each_member's_sign": {"agree": 3, "disagree": 0}, "on_each_pair's_order": {"agree": 3, "disagree": 0}, "mean_difference": -0.0567, "mean_absolute_difference_as_percent_of_the_mean_size": 0.5, "mean_absolute_difference_in_changes_between_members_as_percent_of_their_mean_size": 10.9}}}, {"quantity": "the threshold at 0 K of dissociative attachment, with the electron on what remains, in eV", "methods_and_checks": ["A threshold is the least energy that an electron has to bring for the parts at rest, with no barrier or resonance calculated, and a negative one means that the step gives out energy. Single points in PySCF, in a triple-zeta basis with diffuse functions (quadruple zeta for CCSD(T)), on ωB97X-D3(BJ) structures, with a shared spin–orbit shift and, unless the value is vertical, zero-point energy. A member may never have been made. Each ion has the lowest form that any start reached. Other isomers weren't searched for, and may lie lower. Thresholds of attachment aren't checked against measurements."], "members": [{"member": "e⁻ + Al(CH2tBu)Cl2 → Al(CH2tBu)Cl⁻ + Cl", "ωB97M-V": 3.54, "PBE0-D3(BJ)": 3.51, "r²SCAN-D4": 3.62, "B2GP-PLYP-D3(BJ)": 3.54, "CCSD(T)": 3.44}, {"member": "e⁻ + Ga(CH2tBu)Cl2 → Ga(CH2tBu)Cl⁻ + Cl", "ωB97M-V": 2.44, "PBE0-D3(BJ)": 2.52, "r²SCAN-D4": 2.54, "B2GP-PLYP-D3(BJ)": 2.5}, {"member": "e⁻ + In(CH2tBu)Cl2 → In(CH2tBu)Cl⁻ + Cl", "ωB97M-V": 1.88, "PBE0-D3(BJ)": 1.9, "r²SCAN-D4": 1.9, "B2GP-PLYP-D3(BJ)": 1.81}], "agreement": {"margin": 0.05, "all methods": {"on_each_member's_sign": {"agree": 3, "disagree": 0}, "on_each_pair's_order": {"agree": 3, "disagree": 0}}, "PBE0-D3(BJ) against ωB97M-V": {"on_each_member's_sign": {"agree": 3, "disagree": 0}, "on_each_pair's_order": {"agree": 3, "disagree": 0}, "mean_difference": 0.0233, "mean_absolute_difference_as_percent_of_the_mean_size": 1.7, "mean_absolute_difference_in_changes_between_members_as_percent_of_their_mean_size": 6.6}, "r²SCAN-D4 against ωB97M-V": {"on_each_member's_sign": {"agree": 3, "disagree": 0}, "on_each_pair's_order": {"agree": 3, "disagree": 0}, "mean_difference": 0.0667, "mean_absolute_difference_as_percent_of_the_mean_size": 2.5, "mean_absolute_difference_in_changes_between_members_as_percent_of_their_mean_size": 4.8}, "B2GP-PLYP-D3(BJ) against ωB97M-V": {"on_each_member's_sign": {"agree": 3, "disagree": 0}, "on_each_pair's_order": {"agree": 3, "disagree": 0}, "mean_difference": -0.00333, "mean_absolute_difference_as_percent_of_the_mean_size": 1.7, "mean_absolute_difference_in_changes_between_members_as_percent_of_their_mean_size": 7.8}}}]}